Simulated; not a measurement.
{"material": "amorphous Zn₅₁Ga₃₀Si₁₉ oxide", "family": "amorphous oxide semiconductors", "design": {"base": "Zn", "second": "Si", "second_percent": 19, "third": "Ga", "third_percent": 30, "fourth": null, "fourth_percent": 0}, "nominal_atomic_percent": {"Ga": 12.82, "O": 57.26, "Si": 8.12, "Zn": 21.79}, "method": "One cell of this glass, which learned potentials quenched from the melt and DFT then relaxed. One cell's values scatter about the glass's. Springs kept the hot anions from pairing. So fast a quench leaves more disorder than a real glass has, and the composition may really crystallise or unmix. VASP then calculated the cells in r²SCAN+rVV10 at one k-point, without spin. A cell counts as relaxed if no force is over 0.15 eV/Å. A learned potential proposes how the ions follow a strain or a field, and directions in which it slides are pinned. That can leave one cell's modulus a fifth too high. The moduli are Voigt's averages, an upper bound. Neighbours are counted within 1.32 times the cation's usual distance to its three nearest anions, and their means are over the cations. The mean bond length averages each kind of bond's median. The formation energy is from the elements' crystals and molecules, whose runs had their own cutoff and k-meshes, with no correction. The electrons' responses are plain r²SCAN's. The spectrum is of independent electrons on a finer mesh, with the empty bands raised by HSE06's shift. Tauc's line is fitted where α is 30,000 to 200,000 per cm, and no gap is given where it ends well below the cells' lowest transitions. The index is at 633 nm, from ε∞ in a finite field, with that spectrum's dispersion.", "check_against_measurements": {"summary": "Against measurements on dense films and bulk glasses of oxides and oxynitrides, this method's mean error, and its root-mean-square error in a change, were: density 1% low and 5% (45 cases); Young's modulus 18% low and 21% (29 cases); index 1% high and 3% (34 cases); dielectric constant κ 3% low and 37% (76 cases); Tauc gap 13% low and 23% (31 cases, and 1 with no value). Over amorphous materials of all sorts, they were 1% high and 2% for 50 bond lengths, and 1% high and 13% for 53 coordination numbers. No formation energy or thermal conductivity was compared.", "properties": {"density": {"bar": "met", "least_change_taken_as_resolved": "12%"}, "Young's modulus": {"bar": "missed, with an error in a change of 21% (23% among films), against a bar of 11% and 64% for predicting no change", "least_change_taken_as_resolved": "26%"}, "refractive index": {"bar": "missed, with an error in a change of 4.1% among films, against a bar of 3.5% and 19% for predicting no change", "least_change_taken_as_resolved": "7%"}, "dielectric constant κ": {"bar": "missed, with an error in a change of 37% (45% among films), against a bar of 15% and 90% for predicting no change", "least_change_taken_as_resolved": "57%"}, "mean bond length": {"bar": "missed, with an error in a change of 2.7% among films, against a bar of 2% and 22% for predicting no change", "least_change_taken_as_resolved": "4%"}, "mean coordination number": {"bar": "missed, with an error in a change of 13% (15% among films), against a bar of 10% and 69% for predicting no change", "least_change_taken_as_resolved": "17%"}}}, "atoms_in_the_cell": {"Ga": 14, "O": 59, "Si": 8, "Zn": 22}, "density_g_per_cm3": 4.88, "youngs_modulus_gpa": 99.201, "mean_coordination": 4.318, "mean_bond_length_angstrom": 1.899, "formation_energy_ev_per_atom": -2.05, "bulk_modulus_gpa": 84.273, "shear_modulus_gpa": 38.043, "failures": [], "structure_from_the_learned_potential": {"cubic_cell_side_angstrom": 10.702, "positions_angstrom": {"Ga": [[9.713, 5.429, 5.977], [2.066, 4.603, 4.988], [8.015, 4.521, 0.496], [2.638, 1.043, 4.834], [1.291, 0.8, 0.576], [8.859, 8.08, 4.069], [5.669, 6.624, 0.952], [6.045, 8.139, 5.556], [7.433, 1.761, 9.897], [7.17, 8.812, 9.989], [4.394, 6.397, 6.751], [4.266, 2.585, 7.271], [6.196, 0.045, 7.739], [5.33, 4.244, 2.863]], "O": [[3.984, 3.662, 9.647], [6.106, 6.349, 6.086], [0.364, 5.228, 4.573], [8.476, 4.218, 5.267], [2.315, 10.169, 1.478], [4.265, 1.668, 5.544], [2.815, 5.58, 6.36], [3.28, 4.569, 3.584], [0.38, 4.681, 7.109], [6.734, 8.086, 0.928], [4.641, 6.681, 8.603], [2.159, 6.188, 9.091], [10.491, 0.18, 1.542], [3.161, 1.369, 3.017], [7.125, 3.78, 2.118], [10.412, 7.368, 8.482], [9.849, 2.185, 7.379], [6.736, 1.544, 6.14], [1.731, 2.733, 4.923], [8.707, 5.402, 7.819], [4.58, 0.951, 8.083], [1.31, 8.204, 6.17], [9.151, 1.926, 4.083], [8.179, 3.38, 9.745], [10.037, 9.78, 7.108], [0.9, 0.226, 9.49], [1.343, 5.073, 1.557], [0.456, 8.045, 0.459], [5.187, 6.038, 2.599], [8.983, 6.059, 10.428], [7.84, 7.702, 8.699], [2.93, 8.717, 9.485], [6.384, 5.297, 10.638], [1.135, 2.516, 1.318], [9.401, 7.027, 2.705], [5.787, 9.779, 9.404], [2.437, 2.625, 7.742], [0.448, 3.886, 9.931], [3.261, 1.286, 10.61], [4.802, 10.062, 1.731], [5.849, 3.415, 4.447], [2.064, 7.326, 3.194], [1.372, 0.195, 5.9], [8.849, 9.455, 10.578], [5.813, 1.932, 0.056], [8.404, 9.867, 2.505], [7.821, 0.617, 8.574], [9.618, 4.069, 1.512], [3.871, 6.861, 0.414], [7.007, 8.361, 4.039], [10.29, 9.419, 4.49], [9.084, 7.199, 5.695], [6.047, 0.932, 3.536], [3.239, 9.915, 4.038], [8.121, 1.117, 0.817], [4.282, 3.307, 1.542], [4.248, 8.088, 5.935], [6.821, 9.4, 6.657], [5.373, 4.027, 7.3]], "Si": [[8.984, 10.48, 1.124], [4.32, 2.573, 0.088], [3.376, 7.133, 9.569], [0.415, 3.939, 0.845], [3.496, 10.545, 2.57], [9.035, 6.583, 8.876], [0.438, 9.546, 5.931], [5.773, 1.816, 4.853]], "Zn": [[2.136, 4.232, 8.961], [6.452, 9.426, 2.549], [0.377, 6.156, 2.927], [4.212, 10.001, 10.479], [1.206, 6.538, 7.346], [5.519, 4.855, 9.03], [2.514, 3.134, 2.561], [8.538, 8.541, 7.034], [0.848, 8.731, 9.462], [8.584, 2.191, 5.897], [9.718, 3.817, 8.54], [3.144, 6.026, 2.201], [8.798, 3.65, 3.337], [2.609, 0.873, 8.66], [2.739, 8.163, 4.801], [6.713, 1.831, 2.003], [1.505, 8.487, 1.853], [0.799, 2.705, 6.586], [9.809, 0.322, 3.56], [6.714, 4.573, 5.933], [9.385, 7.576, 0.895], [9.85, 0.524, 8.36]]}}, "structure_relaxed_by_dft": {"cubic_cell_side_angstrom": 10.683, "positions_angstrom": {"Ga": [[9.701, 5.422, 5.96], [2.072, 4.596, 4.991], [7.996, 4.511, 0.501], [2.645, 1.031, 4.824], [1.318, 0.806, 0.564], [8.844, 8.082, 4.034], [5.663, 6.64, 0.96], [6.026, 8.127, 5.539], [7.408, 1.742, 9.894], [7.166, 8.816, 9.959], [4.404, 6.369, 6.756], [4.252, 2.598, 7.276], [6.173, 0.049, 7.718], [5.299, 4.258, 2.872]], "O": [[3.975, 3.652, 9.604], [6.122, 6.344, 6.086], [0.372, 5.221, 4.57], [8.476, 4.196, 5.251], [2.33, 10.141, 1.466], [4.255, 1.672, 5.543], [2.825, 5.54, 6.383], [3.294, 4.571, 3.588], [0.387, 4.667, 7.107], [6.768, 8.082, 0.928], [4.639, 6.686, 8.607], [2.152, 6.182, 9.092], [10.499, 0.175, 1.544], [3.177, 1.368, 3.001], [7.104, 3.783, 2.123], [10.389, 7.356, 8.466], [9.826, 2.171, 7.363], [6.72, 1.546, 6.154], [1.722, 2.72, 4.883], [8.684, 5.386, 7.787], [4.553, 0.948, 8.074], [1.316, 8.184, 6.181], [9.14, 1.913, 4.067], [8.152, 3.367, 9.726], [10.007, 9.765, 7.088], [0.886, 0.212, 9.461], [1.358, 5.067, 1.542], [0.44, 8.025, 0.479], [5.178, 6.065, 2.613], [8.97, 6.032, 10.398], [7.818, 7.685, 8.673], [2.909, 8.722, 9.458], [6.37, 5.3, 10.634], [1.133, 2.513, 1.326], [9.362, 6.977, 2.694], [5.763, 9.757, 9.378], [2.413, 2.614, 7.712], [0.438, 3.859, 9.907], [3.233, 1.288, 10.58], [4.815, 10.048, 1.717], [5.839, 3.411, 4.448], [2.042, 7.308, 3.192], [1.388, 0.192, 5.92], [8.854, 9.457, 10.539], [5.784, 1.912, 0.069], [8.422, 9.821, 2.507], [7.808, 0.594, 8.569], [9.609, 4.066, 1.516], [3.861, 6.889, 0.426], [6.986, 8.339, 4.018], [10.313, 9.398, 4.47], [9.077, 7.195, 5.667], [6.046, 0.919, 3.546], [3.244, 9.887, 4.031], [8.109, 1.109, 0.839], [4.257, 3.328, 1.526], [4.231, 8.066, 5.938], [6.807, 9.4, 6.621], [5.37, 4.043, 7.289]], "Si": [[8.989, 10.457, 1.126], [4.296, 2.573, 0.081], [3.365, 7.141, 9.558], [0.42, 3.932, 0.84], [3.508, 10.522, 2.562], [9.013, 6.565, 8.851], [0.445, 9.527, 5.932], [5.763, 1.815, 4.858]], "Zn": [[2.111, 4.228, 8.913], [6.454, 9.429, 2.545], [0.368, 6.132, 2.913], [4.192, 9.994, 10.451], [1.209, 6.531, 7.343], [5.518, 4.857, 9.026], [2.498, 3.128, 2.586], [8.512, 8.519, 7.002], [0.823, 8.725, 9.463], [8.566, 2.172, 5.884], [9.684, 3.798, 8.517], [3.133, 6.031, 2.183], [8.791, 3.646, 3.329], [2.577, 0.843, 8.596], [2.734, 8.128, 4.793], [6.7, 1.841, 2.019], [1.453, 8.506, 1.893], [0.783, 2.685, 6.552], [9.846, 0.331, 3.551], [6.725, 4.569, 5.929], [9.342, 7.55, 0.888], [9.825, 0.514, 8.361]]}}, "run_times": ["melt and quench on the learned potential PET-MAD-S 1.6 (with VASP's single points, to correct its pressure), 6 runs (96 to 103 atoms): 2,240 to 3,773 s each on 16 vCPUs (AMD EPYC, Intel Xeon).", "r²SCAN+rVV10 relaxation in VASP, 6 runs (96 to 103 atoms): 654 to 2,949 s each on 16 vCPUs (AMD EPYC, Intel Xeon).", "r²SCAN response to a field in VASP, 4 runs (96 to 103 atoms): 1,914 to 2,671 s each on 16 vCPUs (AMD EPYC, Intel Xeon).", "r²SCAN+rVV10 force constants in VASP, 4 runs (96 to 103 atoms): 1,195 to 2,495 s each on 16 vCPUs (Intel Xeon).", "r²SCAN+rVV10 elastic constants in VASP, 6 runs (96 to 103 atoms): 1,264 to 3,203 s each on 16 vCPUs (AMD EPYC, Intel Xeon).", "HSE06 levels in VASP, 4 runs (96 to 103 atoms): 224 to 302 s each on 16 vCPUs (AMD EPYC, Intel Xeon).", "r²SCAN optical spectrum in VASP, 4 runs (96 to 103 atoms): 1,230 to 1,875 s each on 16 vCPUs (AMD EPYC)."]}